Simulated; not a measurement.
{"case": "Si in place of Ga at the interface of Pt(110) on β-Ga₂O₃(100)", "method": "The results below are calculated by density functional theory, and not measured. Each follows the name of its functional. The learned potential PET-MAD relaxed 85 starting structures. From its lowest and displacements of the best, r²SCAN in our DFT code (PAW, 500 eV, Gaussian smearing of 0.1 eV) relaxed 15 to 0.02 eV/Å on a shifted 4×3 k-mesh, and gave the listed sites' values on 7×5. The slab has a dipole correction. Its two ends are held, at the distance that PET-MAD's relaxation or else the clean cell gave, unless r²SCAN's stress across it was over 0.3 GPa and so reset that. HSE06, also in our DFT code, ran on the whole cell at r²SCAN's structures. Its value is its difference from r²SCAN on 4×3, added to r²SCAN's. Taking that on 2×2 instead moves the energies and shifts that are given by up to 0.01 eV. For 3 of HSE06's sites our DFT code warned that a state with a gap or unpaired electrons might lie lower, which wasn't pursued. Band edges are the bulk crystal's in the same functional, placed in the cell by the potential at its atoms. For the lower density, only each region's lowest site, and any undistorted rival of a distorted one, were relaxed again by r²SCAN in a wider cell, with spin where they had it and values on 3×4. The meshes leave a change of under about 0.03 eV between the densities unresolved. A site has spin only where a moment is given. Nothing has spin–orbit coupling.", "check_against_measurements": "Too few measurements were found to check this method on compounds: r²SCAN missed 5 measured shifts of the barrier, all but one by hydrogen at an unknown density, by 0.06 eV (root mean square), against 0.14 eV for guessing no change. At contacts on Si and Ge the same method failed its checks of both segregation energies and shifts. No measurement tested a segregation or partition energy at a contact on a compound, which site is lowest, the barriers themselves, or any value in HSE06 or at the lower density.", "numerical_checks": "In 24 cases at contacts, r²SCAN single points in VASP came within 0.08 eV of our DFT code's for one segregation energy each and any shift, and a finer k-mesh moved those by up to 0.04 eV. A longer search found no lower site for that energy but for a form of Se in Si that only a dense sheet can take. A slab thinner by a fifth moved four dopants' energies at one contact by up to 0.07 eV from the semiconductor's interior and 0.13 eV from the metal's.", "limits": "This is one ordered interface at 0 K, with one dopant atom in each cell. It has no steps, dislocations, vacancies, clusters or second phases, which can dominate a real sample, and nothing tests whether so much of the dopant would dissolve.", "interface": "Calculated figures here are r²SCAN's, unless another method is named. Pt (fcc, space group Fm-3m, with a = 3.94 Å before straining) is laid with its (110) face on β-Ga₂O₃(100), and its [0 0 1] direction along the semiconductor's [0 1 −1]. The semiconductor has r²SCAN's own lattice, and the contact is strained to fit it, by −0.1% along that direction and −3.4% across it, with a shear strain of 1.7%. That leaves it under a mean compression of 3.7 GPa, which a relaxed film lacks. That stress raises a dopant's energy inside the contact by about 0.11 eV for each 5 Å³ that it adds, and does the opposite for one that shrinks the crystal. This orientation was picked because it fits a small cell, and needn't be the one in which a real film grows. The oxide ends in its (100)B cleavage, between layers of GaO₆ octahedra. The β-Ga₂O₃ ends in a plane of 6 O and 3 Ga. The next plane has 4 Pt, and the one over it 5 Pt. The bonds from the semiconductor to the contact, up to 1.2 times the sum of the covalent radii, are 2 Ga–Pt of 2.51 to 2.57 Å and 2 O–Pt of 2.21 to 2.24 Å. The slab has 22 Å of the semiconductor under 16 Å of the contact. The contact's far face is held on the strained crystal's sites, and is bare. The semiconductor's far face is bare too. The learned potential PET-MAD searched over where the contact begins and how the two lie, with single atoms of Pt added or removed, and r²SCAN relaxed 10 of its lowest structures. The lowest of those was taken. Short anneals with that potential then found no lower arrangement of the same atoms, and in r²SCAN another is only 0.09 eV higher. The search may have missed a lower structure, and kept only abrupt ones, so any mixing or further reaction of the two crystals is left out. The structure wasn't compared with a measured one.", "definitions": "The segregation energy is that of the cell with Si on the lowest site found at the interface, less that with it on the lowest found in one side's interior, both in place of Ga. It is negative where the dopant prefers the interface, which reaches from about 4.5 Å under the boundary to 3.1 Å over it. The boundary is the height at which β-Ga₂O₃, below, meets Pt. The energies in sites count from that lowest site at the interface. Every cell is neutral and has one dopant, so in an interior too the dopants form a sheet. Its carriers can pass to the other side, 1 to 2 nm away, so that reference isn't a bulk crystal's at a set Fermi level. The shift is the doped cell's barrier for electrons less the clean cell's, from the electrostatic potential at the deep atoms of each side, so that it includes any band bending in the first 1 to 2 nm. The barrier for holes changes by as much the other way. A barrier lies between the Fermi level and a band edge of bulk β-Ga₂O₃, and is negative where the Fermi level is in that band. It wasn't tried in place of O or Pt or as an interstitial, where it may lie lower.", "warnings": ["Some of these results are doubtful; see the notes after them."], "dopant_density_in_1e14_per_cm2": 1.89, "segregation_energy_eV": {"from the interior of β-Ga₂O₃": {"r2SCAN": -0.95, "HSE06": -1.06}}, "electron_barrier_shift_eV": {"r2SCAN": -0.57, "HSE06": -0.64}, "lowest_site_at_the_interface": {"relaxed_in": "r2SCAN", "place": "the second atomic layer of β-Ga₂O₃", "sort": "in place of Ga", "height_over_the_boundary_A": -2.1, "neighbours": "4 O at 1.61 to 1.66 Å", "replaces_atom": 106}, "barriers_eV": {"r2SCAN": {"clean": {"for electrons": 0.7, "for holes": 2.32}, "doped": {"for electrons": 0.13, "for holes": 2.89}}, "HSE06": {"clean": {"for electrons": 1.14, "for holes": 3.05}, "doped": {"for electrons": 0.5, "for holes": 3.69}}}, "at_a_lower_density_in_r2SCAN": {"dopant_density_in_1e14_per_cm2": 0.94, "segregation_energy_eV": {"from the interior of β-Ga₂O₃": -0.69}, "electron_barrier_shift_eV": -0.28, "neighbours_at_the_interface": "4 O at 1.61 to 1.66 Å"}, "sites": [{"relaxed_in": "r2SCAN", "place": "the interior of β-Ga₂O₃", "sort": "in place of Ga", "height_over_the_boundary_A": -10.2, "neighbours": "4 O at 1.64 to 1.66 Å", "replaces_atom": 81, "counts_as_the_interface": false, "energy_eV": {"r2SCAN": 0.95, "HSE06": 1.06}, "raises_the_upper_ends_levels_against_the_lowers_by_eV": {"r2SCAN": 0.97}}, {"relaxed_in": "r2SCAN", "place": "the sixth atomic layer of β-Ga₂O₃", "sort": "in place of Ga", "height_over_the_boundary_A": -7.2, "neighbours": "6 O at 1.79 to 1.89 Å", "replaces_atom": 87, "counts_as_the_interface": false, "energy_eV": {"r2SCAN": 1.54}, "raises_the_upper_ends_levels_against_the_lowers_by_eV": {"r2SCAN": 0.87}}, {"relaxed_in": "r2SCAN", "place": "the fourth atomic layer of β-Ga₂O₃", "sort": "in place of Ga", "height_over_the_boundary_A": -4.3, "neighbours": "4 O at 1.62 to 1.67 Å", "replaces_atom": 111, "counts_as_the_interface": true, "energy_eV": {"r2SCAN": 0.33, "HSE06": 0.31}, "electron_barrier_shift_eV": {"r2SCAN": -0.78, "HSE06": null}}, {"relaxed_in": "r2SCAN", "place": "the fourth atomic layer of β-Ga₂O₃", "sort": "in place of Ga", "height_over_the_boundary_A": -4.2, "neighbours": "4 O at 1.63 to 1.68 Å", "replaces_atom": 91, "counts_as_the_interface": true, "energy_eV": {"r2SCAN": 0.4}, "electron_barrier_shift_eV": {"r2SCAN": -0.75}}, {"relaxed_in": "r2SCAN", "place": "the second atomic layer of β-Ga₂O₃", "sort": "in place of Ga", "height_over_the_boundary_A": -2.1, "neighbours": "4 O at 1.61 to 1.66 Å", "replaces_atom": 106, "counts_as_the_interface": true, "energy_eV": {"r2SCAN": 0.0, "HSE06": 0.0}, "electron_barrier_shift_eV": {"r2SCAN": -0.57, "HSE06": -0.64}}, {"relaxed_in": "r2SCAN", "place": "the second atomic layer of β-Ga₂O₃", "sort": "in place of Ga", "height_over_the_boundary_A": -2.1, "neighbours": "4 O at 1.62 to 1.67 Å", "replaces_atom": 116, "counts_as_the_interface": true, "energy_eV": {"r2SCAN": 0.15}, "electron_barrier_shift_eV": {"r2SCAN": -0.54}}, {"relaxed_in": "r2SCAN", "place": "the first atomic layer of β-Ga₂O₃", "sort": "in place of Ga", "height_over_the_boundary_A": -1.5, "neighbours": "5 O at 1.70 to 1.81 Å", "replaces_atom": 117, "counts_as_the_interface": true, "energy_eV": {"r2SCAN": 1.07}, "electron_barrier_shift_eV": {"r2SCAN": -0.53}}], "change_in_an_electrons_potential_energy": {"about": "In r²SCAN, with the dopant on that lowest site: the median over the other atoms in slices of 4 Å, against the deep atoms of β-Ga₂O₃.", "height_over_the_boundary_A": [-22, -18, -14, -10, -6, -2, 3, 6, 10, 14, 17], "eV": [0.0, 0.0, 0.0, 0.0, 0.0, 0.26, 0.58, 0.57, 0.57, 0.57, 0.57]}, "why_null": ["For a shift in sites: HSE06's two k-meshes disagree, giving −1.11 and −0.92 eV."], "structures": {"about": "Cartesian positions in Å, both relaxed in r²SCAN. The doped one has the lowest site at the interface, and began from PET-MAD's relaxed structure. Atoms count from 1.", "cell": [[3.0385, 5.8078, 0.0], [-6.0771, 5.8078, 0.0], [0.0, 0.0, 52.7777]], "boundary_z": 29.53, "held_atoms": [1, 2, 3, 4, 5, 15, 21, 22, 23, 24, 25, 35, 41, 42, 43, 44, 45, 55, 146, 147, 154, 155, 162, 163, 170, 171, 178, 179], "clean": ["Ga -4.556 5.838 7.378", "Ga -3.037 8.734 6.769", "O 1.521 4.183 6.520", "O -4.556 7.484 6.500", "O -3.037 5.851 8.441", "Ga -1.518 8.745 9.680", "Ga -3.037 4.367 13.394", "Ga -3.037 5.756 10.394", "Ga -1.518 7.342 12.603", "O -1.518 4.558 10.515", "O -3.037 8.564 12.513", "O -1.518 7.134 10.597", "O -3.037 5.961 12.424", "O -1.518 4.407 14.431", "O -3.037 8.711 8.662", "Ga 0.001 7.266 15.564", "Ga -1.518 4.276 16.365", "O 0.001 3.068 16.438", "O 0.001 5.677 16.541", "O -1.518 7.226 14.532", "Ga 1.521 5.838 7.378", "Ga 0.001 2.927 6.769", "O -1.518 4.183 6.520", "O -1.518 1.676 6.500", "O 0.001 0.043 8.441", "Ga 1.521 2.938 9.681", "Ga -3.037 10.175 13.393", "Ga -3.037 11.564 10.393", "Ga -4.557 7.342 12.603", "O -4.556 4.558 10.515", "O 0.001 2.756 12.513", "O -4.557 7.134 10.597", "O 0.001 0.153 12.424", "O -4.557 4.407 14.430", "O 0.001 2.903 8.662", "Ga -3.037 7.266 15.564", "Ga -1.518 10.085 16.364", "O -3.038 3.069 16.437", "O -3.038 5.677 16.541", "O -4.557 7.225 14.532", "Ga -1.518 5.838 7.378", "Ga -3.037 2.927 6.769", "O -1.518 9.991 6.520", "O -1.518 7.484 6.500", "O 0.001 5.851 8.441", "Ga -1.518 2.938 9.680", "Ga 0.001 4.367 13.394", "Ga 0.001 5.756 10.393", "Ga -1.518 1.534 12.603", "O 1.521 4.558 10.515", "O 0.001 8.564 12.513", "O 1.521 7.134 10.597", "O 0.001 5.961 12.424", "O 1.520 4.407 14.430", "O -3.037 2.903 8.662", "Ga 0.001 1.458 15.564", "Ga 1.520 4.277 16.365", "O -3.037 8.877 16.438", "O -3.038 11.485 16.541", "O 1.520 7.225 14.532", "Ga -1.516 2.907 19.352", "Ga 0.001 5.895 18.541", "O -1.519 7.104 18.470", "O -1.518 4.493 18.367", "O 0.002 2.947 20.387", "Ga 1.518 5.801 21.506", "Ga 0.000 2.809 22.326", "O -4.555 7.414 22.386", "O 1.518 4.216 22.493", "O -0.001 5.762 20.473", "Ga -1.519 8.714 19.346", "Ga -3.037 5.894 18.542", "O -4.557 7.103 18.473", "O -4.557 4.494 18.366", "O -3.038 2.950 20.381", "Ga -1.518 5.803 21.511", "Ga 0.002 8.624 22.312", "O -1.521 1.603 22.384", "O -1.512 4.213 22.489", "O -3.036 5.761 20.475", "Ga 1.518 2.906 19.349", "Ga 0.000 0.086 18.541", "O 1.520 7.105 18.473", "O 1.519 4.493 18.366", "O -3.038 8.757 20.380", "Ga -4.557 5.805 21.506", "Ga -3.039 8.629 22.310", "O -1.519 7.416 22.386", "O -1.524 10.025 22.487", "O -3.038 11.568 20.474", "Ga -0.002 1.444 25.349", "Ga 1.520 4.437 24.492", "O 0.004 5.639 24.410", "O -0.003 3.023 24.335", "O -4.531 7.310 26.343", "Ga -3.029 10.162 27.439", "Ga -4.567 7.161 28.288", "O -3.023 6.002 28.331", "O -2.918 8.614 28.502", "O 1.510 4.321 26.436", "Ga 0.019 7.256 25.274", "Ga -1.518 4.432 24.492", "O -3.041 5.637 24.388", "O -3.030 3.036 24.308", "O 1.499 7.260 26.362", "Ga -0.010 4.328 27.466", "Ga -1.503 1.505 28.323", "O -0.014 0.153 28.293", "O 0.045 2.746 28.392", "O -1.526 4.319 26.429", "Ga -3.053 7.243 25.257", "Ga -4.558 4.437 24.487", "O -3.037 11.458 24.442", "O -3.043 8.849 24.312", "O -1.524 7.274 26.267", "Ga -3.038 4.339 27.496", "Ga -1.520 7.260 28.160", "O -0.150 5.887 28.484", "O -0.025 8.501 28.352", "O -1.503 10.119 26.419", "Pt 1.692 6.825 30.779", "Pt -1.130 3.354 31.913", "Pt -0.798 5.644 33.304", "Pt -0.521 8.005 34.770", "Pt -2.888 6.672 31.778", "Pt -2.609 9.100 33.295", "Pt -5.341 5.594 34.814", "Pt 1.003 2.103 30.693", "Pt 1.347 4.461 31.998", "Pt 1.608 6.848 33.508", "Pt -1.125 3.350 34.836", "Pt -0.675 5.655 30.659", "Pt -0.496 8.062 31.811", "Pt -3.225 4.473 33.263", "Pt -2.908 6.750 34.756", "Pt -2.682 9.071 30.649", "Pt -5.290 5.569 31.868", "Pt 1.063 2.080 33.438", "Pt 1.326 4.466 34.827", "Pt -3.241 4.480 36.268", "Pt -2.938 6.796 37.678", "Pt -2.635 9.108 39.098", "Pt -5.372 5.633 40.533", "Pt 1.005 2.157 41.961", "Pt 1.309 4.477 43.411", "Pt 1.612 6.800 44.847", "Pt -1.123 3.316 46.278", "Pt 1.018 2.122 36.237", "Pt 1.317 4.464 37.647", "Pt 1.620 6.792 39.092", "Pt -1.118 3.318 40.532", "Pt -0.814 5.632 41.973", "Pt -0.511 7.958 43.413", "Pt -3.250 4.477 44.847", "Pt -2.946 6.800 46.278", "Pt -0.813 5.670 36.193", "Pt -0.513 7.967 37.681", "Pt -3.245 4.479 39.132", "Pt -2.944 6.806 40.555", "Pt -2.641 9.127 41.977", "Pt -5.379 5.643 43.405", "Pt 1.004 2.154 44.847", "Pt 1.308 4.477 46.278", "Pt -2.626 9.086 36.190", "Pt -5.363 5.608 37.679", "Pt 1.007 2.152 39.084", "Pt 1.313 4.471 40.522", "Pt 1.617 6.794 41.957", "Pt -1.118 3.309 43.404", "Pt -0.819 5.638 44.847", "Pt -0.515 7.962 46.278", "Pt 1.619 6.815 36.281", "Pt -1.123 3.341 37.683", "Pt -0.814 5.650 39.095", "Pt -0.509 7.954 40.551", "Pt -3.246 4.476 41.978", "Pt -2.946 6.802 43.415", "Pt -2.642 9.123 44.847", "Pt -5.377 5.639 46.278"], "doped": ["Ga -4.556 5.838 7.425", "Ga -3.037 8.734 6.816", "O 1.521 4.183 6.567", "O -4.556 7.484 6.547", "O -3.037 5.851 8.487", "Ga -1.518 8.747 9.727", "Ga -3.037 4.370 13.436", "Ga -3.037 5.757 10.439", "Ga -1.518 7.345 12.646", "O -1.518 4.559 10.562", "O -3.037 8.567 12.555", "O -1.518 7.135 10.642", "O -3.037 5.964 12.468", "O -1.518 4.411 14.472", "O -3.037 8.711 8.709", "Ga 0.001 7.272 15.605", "Ga -1.518 4.281 16.406", "O 0.002 3.074 16.479", "O 0.002 5.683 16.581", "O -1.518 7.231 14.574", "Ga 1.521 5.838 7.425", "Ga 0.001 2.927 6.816", "O -1.518 4.183 6.567", "O -1.518 1.676 6.547", "O 0.001 0.043 8.487", "Ga 1.521 2.939 9.726", "Ga -3.037 10.177 13.435", "Ga -3.037 11.565 10.439", "Ga -4.556 7.345 12.646", "O -4.556 4.559 10.562", "O 0.002 2.759 12.555", "O -4.556 7.135 10.642", "O 0.001 0.156 12.468", "O -4.556 4.411 14.472", "O 0.001 2.903 8.709", "Ga -3.037 7.272 15.606", "Ga -1.518 10.090 16.405", "O -3.037 3.074 16.479", "O -3.037 5.682 16.581", "O -4.556 7.230 14.574", "Ga -1.518 5.838 7.425", "Ga -3.037 2.927 6.816", "O -1.518 9.991 6.567", "O -1.518 7.484 6.547", "O 0.001 5.851 8.487", "Ga -1.518 2.939 9.727", "Ga 0.001 4.370 13.436", "Ga 0.001 5.757 10.439", "Ga -1.518 1.537 12.646", "O 1.521 4.559 10.562", "O 0.001 8.567 12.555", "O 1.521 7.135 10.642", "O 0.001 5.964 12.468", "O 1.521 4.411 14.472", "O -3.037 2.903 8.709", "Ga 0.002 1.464 15.605", "Ga 1.521 4.282 16.406", "O -3.037 8.882 16.479", "O -3.037 11.491 16.581", "O 1.521 7.231 14.574", "Ga -1.516 2.914 19.392", "Ga 0.002 5.903 18.577", "O -1.518 7.112 18.507", "O -1.517 4.500 18.406", "O 0.004 2.954 20.424", "Ga 1.519 5.812 21.537", "Ga 0.004 2.808 22.361", "O -4.552 7.418 22.424", "O 1.525 4.225 22.518", "O 0.000 5.773 20.507", "Ga -1.519 8.721 19.384", "Ga -3.037 5.901 18.578", "O -4.555 7.112 18.508", "O -4.556 4.501 18.405", "O -3.040 2.958 20.420", "Ga -1.516 5.819 21.543", "Ga 0.002 8.634 22.350", "O -1.519 1.612 22.416", "O -1.512 4.223 22.511", "O -3.035 5.770 20.511", "Ga 1.521 2.913 19.388", "Ga 0.002 0.095 18.578", "O 1.521 7.113 18.511", "O 1.521 4.501 18.406", "O -3.036 8.763 20.420", "Ga -4.555 5.811 21.542", "Ga -3.039 8.639 22.354", "O -1.520 7.428 22.428", "O -1.526 10.038 22.533", "O -3.035 11.577 20.509", "Ga 0.020 1.461 25.424", "Ga 1.508 4.448 24.509", "O 0.005 5.655 24.410", "O 0.008 3.034 24.363", "O -4.507 7.367 26.402", "Ga -3.060 10.172 27.479", "Ga -4.503 7.168 28.394", "O -2.984 5.965 28.324", "O -2.908 8.606 28.475", "O 1.359 4.370 26.527", "Ga 0.024 7.263 25.304", "Ga -1.510 4.446 24.493", "O -3.033 5.642 24.449", "O -3.017 3.055 24.344", "O 1.498 7.298 26.371", "Si -0.049 4.348 27.412", "Ga -1.440 1.562 28.352", "O 0.015 0.220 28.192", "O -0.058 2.960 28.222", "O -1.422 4.342 26.472", "Ga -3.042 7.256 25.319", "Ga -4.559 4.448 24.535", "O -3.050 11.458 24.529", "O -3.058 8.866 24.361", "O -1.507 7.268 26.299", "Ga -3.033 4.306 27.525", "Ga -1.488 7.210 28.217", "O -0.127 5.720 28.301", "O -0.022 8.460 28.337", "O -1.511 10.112 26.451", "Pt 1.675 6.836 30.744", "Pt -1.120 3.347 31.912", "Pt -0.809 5.631 33.323", "Pt -0.533 7.994 34.774", "Pt -2.898 6.660 31.810", "Pt -2.627 9.104 33.301", "Pt -5.365 5.608 34.830", "Pt 1.036 2.069 30.697", "Pt 1.329 4.461 31.956", "Pt 1.592 6.837 33.485", "Pt -1.136 3.330 34.846", "Pt -0.719 5.668 30.658", "Pt -0.490 8.059 31.823", "Pt -3.235 4.466 33.294", "Pt -2.935 6.764 34.768", "Pt -2.671 9.067 30.668", "Pt -5.314 5.573 31.894", "Pt 1.035 2.094 33.459", "Pt 1.310 4.466 34.822", "Pt -3.254 4.478 36.267", "Pt -2.948 6.800 37.677", "Pt -2.641 9.107 39.100", "Pt -5.375 5.628 40.540", "Pt 1.002 2.155 41.965", "Pt 1.307 4.477 43.413", "Pt 1.612 6.800 44.847", "Pt -1.123 3.316 46.278", "Pt 1.000 2.134 36.274", "Pt 1.307 4.469 37.665", "Pt 1.615 6.792 39.107", "Pt -1.124 3.322 40.537", "Pt -0.818 5.635 41.975", "Pt -0.514 7.959 43.415", "Pt -3.250 4.477 44.847", "Pt -2.946 6.800 46.278", "Pt -0.826 5.665 36.189", "Pt -0.521 7.964 37.677", "Pt -3.251 4.477 39.128", "Pt -2.947 6.803 40.553", "Pt -2.643 9.123 41.980", "Pt -5.380 5.641 43.408", "Pt 1.004 2.154 44.847", "Pt 1.308 4.477 46.278", "Pt -2.642 9.093 36.190", "Pt -5.371 5.609 37.689", "Pt 1.001 2.153 39.105", "Pt 1.308 4.473 40.536", "Pt 1.613 6.796 41.963", "Pt -1.121 3.312 43.406", "Pt -0.819 5.638 44.847", "Pt -0.515 7.962 46.278", "Pt 1.608 6.807 36.289", "Pt -1.133 3.337 37.692", "Pt -0.821 5.651 39.090", "Pt -0.514 7.955 40.550", "Pt -3.250 4.475 41.977", "Pt -2.948 6.800 43.416", "Pt -2.642 9.123 44.847", "Pt -5.377 5.639 46.278"]}, "notes_on_the_results": {"warnings": ["On some of the other sites r²SCAN's Fermi level reaches a band edge, which limits their shifts.", "In r²SCAN the segregation energy from β-Ga₂O₃ changes by +0.26 eV at the lower density, so the main value isn't a lone dopant's."]}, "run_times": ["r²SCAN relaxation in our DFT code, 20 runs (179 atoms): 466 to 1,659 s each on 16 vCPUs (AMD EPYC, Intel Xeon).", "search of the dopant's sites with the learned potential PET-MAD (179 atoms): 364 s on 16 vCPUs (Intel Xeon).", "r²SCAN single point in our DFT code, 20 runs (179 atoms): 120 to 1,086 s each on 16 vCPUs (AMD EPYC).", "HSE06 single point in our DFT code, 4 runs (179 atoms): 586 to 911 s each on 60 vCPUs (AMD EPYC, Intel Xeon).", "HSE06 single point in our DFT code, 4 runs (179 atoms): 308 to 398 s each on 32 vCPUs (AMD EPYC).", "r²SCAN relaxation in our DFT code, 3 runs (358 atoms): 944 to 1,533 s each on 32 vCPUs (AMD EPYC).", "r²SCAN single point in our DFT code, 3 runs (358 atoms): 835 to 978 s each on 32 vCPUs (AMD EPYC).", "r²SCAN band edges of a bulk crystal in our DFT code, 2 runs (10 atoms): 10 to 37 s each on 16 vCPUs (AMD EPYC).", "HSE06 band edges of a bulk crystal in our DFT code (10 atoms): 34 s on 16 vCPUs (AMD EPYC)."]}